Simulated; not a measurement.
{"formula": "V3WS6", "space_group": "P6_322", "property": "band gap", "method": {"name": "HSE06, without phonons or spin–orbit coupling", "program": "dft", "known_error": "In our tests on 44 magnetic insulators of 3d metals, HSE06 missed the measured gap, mostly an edge of absorption, by 0.7 eV on average, and was usually too wide."}, "notes": ["Whether the gap is direct is judged in the zone of the magnetic cell, which is twice as large as the crystal's primitive cell and folds its bands.", "HSE06 can open a false gap in a magnetic chalcogenide, pnictide or intermetallic compound of V, Cr, Fe, Co or Ni that is really a metal, or make a real gap far too wide: in one of our tests three times the measured one.", "HSE06 with spin–orbit coupling isn't set up here for magnets.", "Spin–orbit coupling, which is left out, may change this gap.", "An atomic sphere holds only a third to three quarters of a 4d or 5d ion's spin.", "The remaining notes are on the crystal's structure and ground state.", "The ground state's band edges weren't searched for again with spin–orbit coupling, so its gap with that may be too wide. The ground state's two gaps alone don't show whether spin–orbit coupling has inverted the bands.", "r²SCAN can choose the wrong magnetic order, or give one to a crystal that really has none."], "caution": "The crystal's structure or ground state is in some doubt; see the notes after the results.", "structure": {"cell": {"a": 5.583, "c": 11.985}, "sites": [["W", "2c", "1/3", "2/3", 0.25], ["V", "2a", 0, 0, 0], ["V", "4f", "1/3", "2/3", 0.5026], ["S", "12i", 0.0026, 0.3353, 0.1224]], "relaxed_in": "r²SCAN", "starting_structure": "a guess, made by putting other elements into a known structure and scaling its cell"}, "values": {"band_gap_eV": 0.62, "gap_type": "indirect", "least_direct_gap_eV": 0.65, "band_gap_with_spin_orbit_eV": null, "sizes_of_the_largest_moments_within_atomic_spheres_μB": {"V": 1.45, "W": 0.54}}, "ground_state": {"method": "r²SCAN", "program": "dft", "energy_above_hull_meV_per_atom": 234, "band_gap_eV": 0.08, "band_gap_with_spin_orbit_eV": 0.09, "magnetic_order": "antiferromagnetic"}, "notes_on_the_results": {"notes": ["The remaining notes are on the crystal's structure and ground state.", "In its magnetic order, a distortion strains the crystal by up to 0.2% and shifts atoms by up to 0.01 Å, which is averaged out in the structure that is given.", "Calculated moments can open a gap as narrow as this crystal's in one that is really a metal, as r²SCAN's do in TaSe₂, though a real gap may also be wider."]}, "run_times": {"this_property": ["HSE06 single point with band energies, 2 runs (40 atoms, 18 k-points, spin-polarised): 3.5 min (bands at 5 k-points) and 4.1 min (bands at 8 k-points) on 32 vCPUs (Intel Xeon).", "PBEsol+U single point, 8 runs (40 atoms, 4 k-points, spin-polarised): 13 s to 2.6 min each on 4 vCPUs, summing to 6.7 min.", "PBEsol+U search for the lowest filling of the orbitals (40 atoms, 4 k-points, spin-polarised, light settings): 9.1 min on 4 vCPUs (AMD EPYC).", "HSE06 single point (40 atoms, 18 k-points, spin-polarised): 72 s on 32 vCPUs (AMD EPYC).", "Together these used 5.7 vCPU-hours."]}}